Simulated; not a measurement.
{"formula": "Na2GaF5", "space_group": "Cmcm", "property": "effective masses", "method": {"name": "r²SCAN without spin–orbit coupling or phonons, as the bare bands' conductivity masses, averaged over each edge's carriers at 300 K", "program": "The DFT code and BoltzTraP2 26.3.1", "known_error": "We have no test on bands as narrow as its holes', whose masses depend strongly on the functional, and whose real carriers often hop as small polarons, while in our tests the electrons' masses of 12 semiconductors were 8% off HSE06's."}, "notes": ["A carrier's mass is the harmonic mean over directions.", "The distance to the next band is the least at one k-point, among the states within 0.1 eV of the edge.", "Values are capped at 50 mₑ. A heavier mass is only rough, and the interpolation's noise can make it far too light.", "The remaining notes are on the crystal's structure and ground state.", "The gap of a halide in r²SCAN is typically 25 to 35% too narrow, by our tests."], "structure": {"cell": {"a": 3.901, "b": 11.242, "c": 10.443}, "sites": [["Na", "8f", 0, 0.1394, 0.0664], ["Ga", "4c", 0, 0.8364, 0.25], ["F", "4c", 0, 0.3167, 0.25], ["F", "8f", 0, 0.0485, 0.6242], ["F", "8f", 0, 0.2787, 0.617]], "relaxed_in": "r²SCAN", "starting_structure": "a calculated one from the Alexandria database"}, "values": {"electron_mass_mₑ": 0.61, "electron_masses_by_direction_mₑ": {"along a": 0.58, "along c": 0.6, "along b": 0.63}, "electron_density_of_states_mass_mₑ": 0.6, "effective_density_of_conduction_states_at_300_K_per_cm3": 1.2e+19, "conduction_bottom_at": "Γ", "distance_to_the_next_conduction_band_eV": 1.08, "hole_mass_mₑ": 9.9, "hole_masses_by_direction_mₑ": {"along c": 4.0, "along b": 22, "along a": "over 50"}, "hole_density_of_states_mass_mₑ": 14, "effective_density_of_valence_states_at_300_K_per_cm3": 1.3e+21, "valence_top_at": "Γ", "distance_to_the_next_valence_band_eV": 0.0}, "ground_state": {"method": "r²SCAN", "program": "dft", "energy_above_hull_meV_per_atom": 32, "magnetic_order": "none"}, "notes_on_the_results": {"notes": ["Holes, whose edge lies at Γ: 3.99 mₑ along c, 22.4 along b and 130 along a, with a harmonic mean of 9.90. Their density-of-states mass, with all bands and valleys, is 13.7 mₑ. At the edge's own wavevector, the next band lies 0.12 eV lower. Among the states within 0.1 eV of the edge, that vertical distance falls to zero."]}, "run_times": {"this_property": ["r²SCAN single point with band energies, 5 runs (16 atoms, 48 k-points): from 6 s (bands at 66 k-points) to 27 s (bands at 320 k-points) on 16 vCPUs, summing to 66 s.", "BoltzTraP2, band interpolation and Boltzmann transport (16 atoms, 11 bands, 419 irreducible k-points): 7 s on 4 vCPUs (AMD EPYC).", "Together these used 18 vCPU-minutes."]}}